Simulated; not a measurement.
{"formula": "RaLaEuZnO5", "space_group": "Fmmm", "property": "relaxed structure and formation energy", "method": {"name": "r²SCAN", "program": "dft", "known_error": "On oxides and halides in our tests, it missed measured formation enthalpies by 0.07 eV per atom and volumes by 1% on average."}, "notes": ["DFT took every step of the relaxation. No distortion of lower symmetry was looked for, except any that an order of spins or orbitals brings, so the crystal may be unstable against one.", "The values with spin–orbit coupling rest on a further run, with no atom moved and the spins started along c. All the others leave it out.", "The hull is built from a list of measured and predicted phases of these elements, in the same method. Most of those were relaxed by a learned potential and then loosely by DFT, which in a few left the potential's cell as it was.", "A label such as O1 counts that element's sites, in the structure's order.", "Our list of phases has no other structure of this formula, so none was compared.", "Nearly all the compounds of Ra from which the hull is built are copies of like elements' compounds, so a missing competing phase is likelier than usual.", "r²SCAN puts Eu's filled 4f levels too high, which narrows the gap of a compound of divalent Eu or closes it, and its volume can be 5% too small. It also binds trivalent Eu too weakly, by about 0.6 eV for each Eu atom beyond its usual error, in our test against measurement.", "Radium has no stable isotope, so this crystal is radioactive.", "Beside the open 4f shell of trivalent Ce, Eu or Yb, the gap in r²SCAN usually opens at the 4f levels, and was 4 to 8 times too narrow in our tests on five oxides.", "r²SCAN can choose the wrong magnetic order, or give one to a crystal that really has none."], "caution": "Some of these results are doubtful; see the notes after them.", "values": {"formation_energy_eV_per_atom": -2.849, "energy_above_hull_meV_per_atom": 23, "cohesive_energy_eV_per_atom": 5.43, "band_gap_eV": 0.11, "gap_is_direct": false, "least_direct_gap_eV": 0.14, "density_g_per_cm3": 8.07, "volume_Å3_per_atom": 15.13, "magnetic_order": "ferromagnetic", "kind_of_order_is_decided_in_this_method": false, "net_moment_μB_per_formula_unit": 6.0, "formation_energy_with_spin_orbit_eV_per_atom": -2.856, "band_gap_with_spin_orbit_eV": 0.12, "dimensions_of_bonding": 3, "is_polar": false, "nearest_neighbours_Å": {"Zn–O": 1.95, "Eu–O": 2.29, "La–O": 2.36, "Ra–O": 2.91}, "neighbours": {"Ra": "10 O (2 at 2.91, 4 at 2.97 and 4 at 2.98 Å)", "La": "8 O (2 at 2.36, 2 at 2.51 and 4 at 2.69 Å)", "Eu": "8 O (2 at 2.29, 2 at 2.54 and 4 at 2.64 Å)", "Zn": "4 O (2 at 1.95 and 2 at 1.97 Å) [ZnO₄, with angles of 88, 91 and 120°]", "O1": "2 La at 2.51 Å, 2 Eu at 2.54 Å and 2 Ra at 2.91 Å", "O2": "1 Zn at 1.95 Å, 1 La at 2.36 Å, 2 Eu at 2.64 Å and 2 Ra at 2.97 Å", "O3": "1 Zn at 1.97 Å, 1 Eu at 2.29 Å, 2 La at 2.69 Å and 2 Ra at 2.98 Å"}, "shortest_distances_of_other_pairs_Å": {"Eu–Eu": 3.36, "Eu–Zn": 3.37, "La–Zn": 3.37, "Ra–Zn": 3.42, "La–La": 3.43, "La–Eu": 3.56, "Ra–La": 3.84, "Ra–Eu": 3.86}, "lowest_mixture_of_other_formulas": [{"formula": "RaEu2ZnO5", "space_group": "Pnma", "share_of_atoms": 0.5, "formation_energy_eV_per_atom": -2.714, "structure_is_by_analogy": true}, {"formula": "RaLa2ZnO5", "space_group": "I4/mcm", "share_of_atoms": 0.5, "formation_energy_eV_per_atom": -3.03, "structure_is_by_analogy": true}], "energy_above_that_mixture_meV_per_atom": 23}, "structure": {"cell": {"a": 9.596, "b": 9.753, "c": 11.641}, "sites": [["Ra", "8f", 0.25, 0.25, 0.25], ["La", "8h", 0, 0.1757, 0], ["Eu", "8g", 0.3247, 0, 0], ["Zn", "8i", 0, 0, 0.2493], ["O", "8e", 0.25, 0.25, 0], ["O", "16m", 0, 0.1395, 0.3693], ["O", "16n", 0.1466, 0, 0.1304]], "relaxed_in": "r²SCAN", "before_relaxation": {"source": "a guess, made by putting other elements into another crystal's structure, with its cell estimated from like compounds, by learned potentials and a fit to DFT's volumes", "space_group": "Fmmm", "cell": {"a": 9.656, "b": 9.784, "c": 11.665}, "sites": [["Ra", "8f", 0.25, 0.25, 0.25], ["La", "8h", 0, 0.1741, 0], ["Eu", "8g", 0.3261, 0, 0], ["Zn", "8i", 0, 0, 0.2493], ["O", "8e", 0.25, 0.25, 0], ["O", "16m", 0, 0.1421, 0.3683], ["O", "16n", 0.1493, 0, 0.1325]]}}, "notes_on_the_results": {"notes": ["Opposed spins lay about as low or lower in the rougher runs, and that order may not have been relaxed in the structure by which parallel spins then gained, so the kind of order isn't decided.", "Through its 10 O, Ra shares faces with 4 La and 4 Eu, edges with 4 Ra and 4 Zn, and corners with 2 Ra, 4 La and 4 Eu. Through its 8 O, La shares faces with 4 Ra, 1 La and 4 Eu, edges with 2 Zn, and corners with 4 Ra, 2 La and 2 Zn. Through its 8 O, Eu shares faces with 4 Ra, 4 La and 1 Eu, edges with 2 Zn, and corners with 4 Ra, 2 Eu and 2 Zn. Through its 4 O, Zn shares edges with 4 Ra, 2 La and 2 Eu, and corners with 2 La and 2 Eu.", "The formation energy is relative to bcc Ra, double hcp La, distorted bcc Eu (antiferromagnetic in r²SCAN), hcp Zn and O₂ molecules.", "The relaxed crystal is itself among the listed phases, one built by analogy with a form of BaLaEuZnO₅.", "Its Eu has a moment of about 6 μB, which marks it as trivalent, or nearly so. The real trivalent ion has no moment in its ground state, since its orbital moment, which is left out here, cancels its spin. r²SCAN also puts its one empty majority-spin 4f level at or just above the Fermi level, which closes any real gap or makes it far too narrow.", "A distortion to a lower symmetry shifts atoms by up to 0.04 Å, which is averaged out in the structure that is given. Before that averaging, Eu has 8 O at 2.29 to 2.67 Å.", "The band gap is indirect, from Γ to the zone-boundary point k = (0, 0, 1). Both edges of the gap belong to the majority spin. The least direct gap within one spin lies at Γ. Here k is in the reciprocal axes of the conventional cell.", "Spin–orbit coupling changes the gap by at most a third, and on average narrows the direct gaps by under a third of the least one, so the bands are taken not to be inverted by it."]}, "run_times": {"relaxation_and_ground_state": ["r²SCAN single point (18 atoms, 32 k-points, spin-polarised): 1.9 min on 4 vCPUs (Intel Xeon).", "r²SCAN single point, 18 runs (spin-polarised): from 16 s (18 atoms, 128 k-points, light settings) to 9.4 min (36 atoms, 64 k-points, light settings) on 16 vCPUs, summing to 49 min.", "r²SCAN single point (36 atoms, 90 k-points, spin-polarised): 17 min on 32 vCPUs (Intel Xeon).", "r²SCAN relaxation, 3 runs (spin-polarised): from 4.5 min (18 atoms, 128 k-points, 7 steps) to 13 min (36 atoms, 90 k-points, 4 steps) on 16 vCPUs, summing to 31 min.", "r²SCAN single point with band energies, 3 runs (18 atoms, spin-polarised): from 65 s (48 k-points, bands at 19 k-points) to 4.6 min (175 k-points, bands at 29 k-points) on 16 vCPUs, summing to 7.4 min.", "r²SCAN+SOC single point with band energies, 2 runs (18 atoms, 48 k-points): 5.2 min (bands at 19 k-points) and 18 min (with a search for the band edges over many further k-points) on 16 vCPUs (Intel Xeon).", "Together these used 39 vCPU-hours."]}}